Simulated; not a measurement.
{"material": "amorphous SiO₂/largely crystalline HfO₂ with an oxide layer of 75% Sn and 25% Na", "family": "dipole layers between amorphous silica and largely crystalline hafnia", "design": {"dopant": "Na", "codopant": "Sn", "share": 75}, "added_cations_1e14_per_cm2": {"Na": 1.81, "Sn": 5.44}, "method": "Learned potentials made this structure. NEP89 quenched the two films, and PET-MAD relaxed them, and then, with every mass set to 25 u, melted the middle of the stack at 5000 K, held it at 3200 K for 4.5 ps, cooled it to 1400 K in 9 ps and then to 100 K, and relaxed it. r²SCAN at 500 eV (PAW, Γ point, dipole correction) then relaxed it for up to 12 steps, towards 0.12 eV/Å. Atoms tagged 0 stayed where the potentials put them, and those tagged 2 moved as one body. The undoped stacks' and crystalline oxides' values were calculated beforehand in the DFT code, with the same PAW files. A threshold shift is the vacuum step of a blank, which is the same stack with a layer of HfO₂, less this stack's.", "check_against_measurements": "This method missed its check: for six elements, differences between mean shifts were 0.32 V off, where 0.25 was allowed and predicting no change gives 0.44. That supports a large change's direction, and not its size. The other quantities are unchecked. No measured shift was compared for Na. No measured shift was compared for Sn.", "limits": "There is no silicon channel, gate metal or fixed charge, and the layer was put at the interface by hand. The potentials have no explicit long-range electrostatics. PET-MAD's energies favour large dipoles more than r²SCAN's do, so it probably exaggerates differences between layers. The slab's free faces can set its gap. The melt's height is fixed by an assumed volume for each oxide, which the added thickness mostly repeats.", "note": "This is one small glass. Its step scatters from glass to glass by 0.6 to 1.2 V, depending on the layer, so only the mean of many is a prediction. A state's shares are as the DFT code divides it among the atoms, and another division would give other shares.", "zero_of_the_shifts": "The blank only adds HfO₂ to HfO₂, which should shift nothing, yet its vacuum step lies 0.26 ± 0.05 V from that of the stack with no layer, for an unknown cause. So the zero of these shifts is unsure by about that much, and those from the blank were mostly more negative than the measured ones.", "threshold_shift_of_all_cells_V": {"mean": -0.454, "standard_error": 0.077, "cells": 123, "mean_from_the_stack_with_no_layer": -0.196}, "left_out_of_the_mean_because": "the gap was under 0.2 eV", "r2SCAN": {"vacuum_step_hafnia_less_silica_eV": -2.349, "slab_gap_eV": 0.013, "highest_filled_state_shares": {"Si": 0.02, "O": 0.64, "Hf": 0.03, "Sn": 0.3, "Na": 0.01}, "lowest_empty_state_shares": {"Si": 0.03, "O": 0.84, "Hf": 0.01, "Sn": 0.11, "Na": 0.01}, "threshold_shift_V": 0.809, "largest_force_left_eV_per_angstrom": 0.069, "dopants": {"Na": {"effective_coordination_number": 4.66, "oxygen_bond_angstrom": 2.493, "share_of_its_oxygens_on_Si": 0.6, "share_of_its_oxygens_on_Hf": 0.5}, "Sn": {"effective_coordination_number": 4.62, "oxygen_bond_angstrom": 2.032, "share_of_its_oxygens_on_Si": 0.29, "share_of_its_oxygens_on_Hf": 0.62}}, "Si_O_Si_bridges": 43, "oxygens_on_one_Si": 10, "O_O_bonds": 0}, "structure_from_the_learned_potentials": {"cell_angstrom": [10.5, 10.5, 30.0], "elements": "Si O Si O O O O Si Si Si O Si Si O O O O O Si O O O Si Si O O Si O O Si Si O Si O O O O O Si O O Si O O O O O Si Si O O O O Si Si O O O O O O Si Si O O O O Si O Si O O O Hf Hf O Hf Hf O Hf Hf O O O O O O O O O Hf Hf Hf O O O O O O O Hf Hf Hf Hf O O O O Hf O O O Hf O O Hf O O O O O Hf O O O O O Hf O O O O Hf O Hf Hf Hf Hf O O O O O Hf O O O O O O O Sn Sn Sn Na O Sn O O Na O Sn Sn O O", "tags": "111110010000110110011101010101100001001110000101001011000001110010111011222111211211211111222111121211121212111112122212112122121112111112111221111111111111111111111", "positions_angstrom": [[7.752, 4.723, 11.367], [1.021, 9.97, 12.325], [1.31, 3.908, 11.006], [1.848, 7.912, 14.996], [7.459, 0.513, 10.448], [4.228, 0.771, 6.392], [3.615, 0.023, 8.747], [10.257, 6.406, 10.512], [8.544, 1.323, 6.508], [1.654, 8.799, 7.013], [7.317, 7.693, 6.49], [6.32, 3.353, 6.544], [5.068, 9.437, 12.871], [7.302, 3.523, 10.359], [10.498, 6.438, 8.934], [4.641, 9.375, 14.433], [6.567, 5.532, 12.089], [3.289, 8.769, 6.843], [4.272, 9.977, 7.362], [6.268, 0.065, 12.714], [3.704, 9.577, 11.96], [3.754, 6.332, 16.47], [1.027, 1.058, 6.224], [5.9, 3.128, 9.587], [3.034, 5.487, 8.409], [4.928, 2.213, 10.559], [7.544, 6.204, 7.132], [8.772, 5.808, 10.739], [8.376, 9.32, 8.373], [3.998, 2.644, 11.852], [9.532, 2.865, 12.894], [3.107, 3.1, 7.518], [0.102, 6.146, 7.354], [7.594, 2.522, 5.96], [7.888, 10.376, 6.092], [8.763, 9.544, 12.322], [9.104, 5.886, 6.825], [1.35, 9.315, 8.554], [2.454, 0.14, 11.869], [9.9, 10.394, 10.186], [0.828, 5.441, 11.277], [2.081, 4.222, 8.054], [1.308, 1.248, 7.829], [0.946, 4.78, 7.046], [2.177, 1.953, 5.446], [2.852, 3.76, 11.501], [8.712, 1.345, 8.153], [7.736, 0.312, 12.053], [7.343, 9.203, 7.093], [6.665, 4.953, 6.552], [0.3, 2.916, 11.867], [1.139, 9.95, 5.965], [8.54, 1.564, 12.737], [4.424, 5.875, 9.156], [8.544, 0.18, 9.277], [5.803, 9.532, 7.484], [6.145, 2.661, 8.023], [0.892, 7.412, 6.704], [7.179, 6.339, 8.711], [8.568, 4.124, 12.636], [1.318, 3.678, 9.405], [10.198, 9.447, 11.487], [2.012, 0.276, 8.941], [4.918, 3.121, 5.708], [3.948, 6.699, 10.478], [10.025, 1.533, 5.864], [1.989, 0.781, 10.45], [10.066, 4.165, 15.636], [5.101, 4.518, 9.617], [3.613, 2.255, 6.218], [5.694, 6.752, 8.423], [9.859, 9.01, 15.859], [2.063, 9.719, 22.706], [9.069, 8.048, 23.836], [0.33, 5.611, 22.228], [9.173, 1.984, 19.7], [9.032, 2.713, 21.667], [5.521, 2.808, 17.657], [9.078, 4.622, 22.733], [3.944, 5.438, 18.346], [5.566, 7.781, 20.06], [7.32, 6.803, 23.964], [3.992, 1.108, 17.781], [5.552, 1.945, 19.652], [5.567, 1.656, 23.41], [2.064, 10.26, 19.703], [6.053, 9.77, 19.577], [5.983, 4.579, 18.552], [0.395, 6.242, 20.281], [7.328, 3.735, 21.191], [3.81, 0.32, 23.243], [7.311, 0.32, 23.254], [5.566, 8.056, 23.829], [7.236, 1.818, 17.572], [3.794, 3.673, 21.176], [0.324, 5.456, 15.048], [0.944, 0.419, 17.42], [3.821, 9.242, 24.546], [6.299, 9.676, 16.561], [9.07, 1.652, 23.426], [0.179, 0.49, 19.354], [2.081, 2.268, 17.081], [4.102, 0.195, 19.61], [3.83, 5.614, 22.226], [1.411, 2.402, 19.137], [2.068, 1.656, 23.408], [7.299, 6.614, 20.374], [2.058, 7.149, 22.029], [7.368, 5.628, 17.349], [3.824, 8.766, 20.277], [0.4, 1.217, 21.425], [9.076, 5.273, 18.713], [2.06, 2.709, 21.64], [5.58, 4.628, 22.723], [8.816, 10.186, 18.482], [0.308, 0.318, 23.253], [5.56, 7.148, 22.024], [3.819, 6.801, 23.967], [5.247, 2.091, 15.586], [0.315, 9.238, 24.554], [5.935, 4.423, 16.112], [7.428, 0.913, 19.312], [7.309, 9.241, 24.554], [1.957, 5.247, 18.507], [2.079, 4.626, 22.724], [0.32, 6.797, 23.973], [7.363, 1.217, 21.427], [7.334, 5.612, 22.226], [0.311, 3.777, 21.063], [3.572, 9.175, 16.877], [3.618, 3.548, 17.672], [5.568, 9.721, 22.694], [4.286, 0.332, 15.842], [10.373, 8.942, 20.159], [0.359, 4.324, 18.99], [9.174, 7.201, 19.832], [5.582, 2.769, 21.635], [2.065, 8.051, 23.834], [5.77, 8.024, 12.547], [4.029, 6.203, 20.23], [3.731, 1.167, 21.37], [9.072, 7.145, 22.028], [9.063, 9.715, 22.708], [1.8, 8.229, 20.083], [5.458, 7.079, 18.164], [3.171, 1.427, 12.58], [5.003, 3.313, 12.93], [2.644, 3.954, 15.28], [3.925, 5.797, 13.832], [8.225, 7.498, 18.041], [2.559, 1.096, 15.511], [4.813, 6.348, 12.167], [4.574, 3.895, 14.773], [1.327, 9.047, 16.563], [7.632, 2.41, 15.36], [10.385, 7.88, 11.161], [5.1, 7.933, 16.321], [9.913, 2.961, 14.484], [6.883, 7.1, 15.814], [7.832, 7.205, 13.6], [8.581, 4.572, 16.113], [8.195, 9.09, 16.871], [2.233, 5.992, 15.156], [0.354, 3.486, 16.932], [1.45, 7.902, 18.181]]}, "structure_after_r2SCAN": {"cell_angstrom": [10.5, 10.5, 30.0], "elements": "Si O Si O O O O Si Si Si O Si Si O O O O O Si O O O Si Si O O Si O O Si Si O Si O O O O O Si O O Si O O O O O Si Si O O O O Si Si O O O O O O Si Si O O O O Si O Si O O O Hf Hf O Hf Hf O Hf Hf O O O O O O O O O Hf Hf Hf O O O O O O O Hf Hf Hf Hf O O O O Hf O O O Hf O O Hf O O O O O Hf O O O O O Hf O O O O Hf O Hf Hf Hf Hf O O O O O Hf O O O O O O O Sn Sn Sn Na O Sn O O Na O Sn Sn O O", "tags": "111110010000110110011101010101100001001110000101001011000001110010111011222111211211211111222111121211121212111112122212112122121112111112111221111111111111111111111", "positions_angstrom": [[7.727, 4.818, 11.314], [1.033, 10.04, 12.306], [1.284, 3.944, 10.975], [1.726, 8.084, 14.722], [7.457, 0.522, 10.436], [4.228, 0.771, 6.392], [3.615, 0.023, 8.747], [10.262, 6.461, 10.505], [8.544, 1.323, 6.508], [1.654, 8.799, 7.013], [7.317, 7.693, 6.49], [6.32, 3.353, 6.544], [5.041, 9.531, 12.751], [7.285, 3.612, 10.317], [10.498, 6.438, 8.934], [4.489, 9.527, 14.278], [6.566, 5.612, 12.095], [3.289, 8.769, 6.843], [4.272, 9.977, 7.362], [6.26, 0.147, 12.689], [3.708, 9.645, 11.8], [3.57, 6.568, 16.246], [1.027, 1.058, 6.224], [5.875, 3.266, 9.534], [3.034, 5.487, 8.409], [4.901, 2.309, 10.474], [7.544, 6.204, 7.132], [8.774, 5.926, 10.799], [8.376, 9.32, 8.373], [3.993, 2.706, 11.773], [9.5, 2.921, 12.838], [3.107, 3.1, 7.518], [0.102, 6.146, 7.354], [7.594, 2.522, 5.96], [7.888, 10.376, 6.092], [8.764, 9.581, 12.319], [9.104, 5.886, 6.825], [1.35, 9.315, 8.554], [2.456, 0.202, 11.817], [9.903, 10.422, 10.185], [0.82, 5.475, 11.266], [2.081, 4.222, 8.054], [1.308, 1.248, 7.829], [0.946, 4.78, 7.046], [2.177, 1.953, 5.446], [2.812, 3.789, 11.488], [8.712, 1.345, 8.153], [7.738, 0.349, 12.034], [7.343, 9.203, 7.093], [6.665, 4.953, 6.552], [0.275, 2.951, 11.832], [1.139, 9.95, 5.965], [8.539, 1.6, 12.709], [4.427, 6.017, 8.984], [8.544, 0.18, 9.277], [5.803, 9.532, 7.484], [6.145, 2.661, 8.023], [0.892, 7.412, 6.704], [7.179, 6.339, 8.711], [8.512, 4.15, 12.573], [1.292, 3.67, 9.389], [10.207, 9.489, 11.49], [2.012, 0.276, 8.941], [4.918, 3.121, 5.708], [3.987, 6.887, 10.322], [10.025, 1.533, 5.864], [1.968, 0.857, 10.42], [9.926, 4.384, 15.462], [5.109, 4.674, 9.61], [3.613, 2.255, 6.218], [5.288, 6.83, 7.94], [9.813, 9.33, 15.668], [1.883, 10.063, 22.467], [8.889, 8.392, 23.597], [0.15, 5.955, 21.989], [8.999, 2.314, 19.472], [8.852, 3.046, 21.428], [5.374, 3.097, 17.44], [8.898, 4.966, 22.494], [3.787, 5.717, 18.122], [5.404, 8.088, 19.8], [7.14, 7.147, 23.725], [3.815, 1.365, 17.575], [5.387, 2.253, 19.433], [5.387, 2.0, 23.171], [1.9, 10.572, 19.515], [5.89, 10.073, 19.416], [5.846, 4.876, 18.318], [0.204, 6.573, 20.054], [7.147, 4.07, 20.967], [3.63, 0.664, 23.004], [7.131, 0.664, 23.016], [5.386, 8.4, 23.591], [7.077, 2.075, 17.347], [3.62, 3.999, 20.952], [0.182, 5.638, 14.801], [0.765, 0.812, 17.275], [3.641, 9.586, 24.307], [5.947, 9.922, 16.474], [8.89, 1.996, 23.187], [0.006, 0.79, 19.141], [1.932, 2.517, 16.885], [3.929, 0.487, 19.395], [3.65, 5.959, 21.987], [1.317, 2.76, 19.056], [1.888, 2.0, 23.169], [7.147, 6.951, 20.129], [1.878, 7.493, 21.79], [7.201, 5.936, 17.077], [3.649, 9.048, 19.997], [0.2, 1.548, 21.205], [8.935, 5.632, 18.46], [1.874, 3.03, 21.337], [5.4, 4.972, 22.484], [8.647, 10.446, 18.328], [0.128, 0.662, 23.014], [5.38, 7.492, 21.785], [3.639, 7.145, 23.728], [5.085, 2.326, 15.422], [0.135, 9.582, 24.316], [5.803, 4.652, 15.9], [7.274, 1.196, 19.085], [7.129, 9.585, 24.316], [1.818, 5.563, 18.344], [1.899, 4.97, 22.486], [0.14, 7.141, 23.734], [7.189, 1.551, 21.2], [7.154, 5.956, 21.987], [0.113, 4.119, 20.855], [3.315, 9.424, 16.658], [3.471, 3.823, 17.496], [5.388, 10.065, 22.455], [4.144, 0.561, 15.653], [10.221, 9.272, 19.977], [0.205, 4.66, 18.782], [9.0, 7.555, 19.512], [5.404, 3.1, 21.393], [1.885, 8.395, 23.596], [5.764, 8.129, 12.472], [3.889, 6.499, 20.01], [3.573, 1.488, 21.138], [8.892, 7.489, 21.789], [8.883, 10.059, 22.47], [1.622, 8.538, 19.835], [5.267, 7.352, 17.936], [3.217, 1.463, 12.535], [4.998, 3.397, 12.829], [2.516, 4.162, 15.075], [3.851, 5.936, 13.592], [8.043, 7.845, 17.736], [2.405, 1.354, 15.333], [4.843, 6.465, 11.963], [4.444, 4.12, 14.569], [1.218, 9.293, 16.285], [7.448, 2.686, 15.097], [10.434, 7.932, 11.159], [4.892, 8.179, 16.075], [9.848, 3.08, 14.431], [6.631, 7.296, 15.563], [7.825, 7.37, 13.471], [8.437, 4.818, 15.892], [8.031, 9.492, 16.542], [2.099, 6.186, 14.853], [0.222, 3.795, 16.797], [1.208, 8.197, 17.967]]}, "run_times": ["melt and quench of 2 cells with the learned potential PET-MAD, 64 runs (165 atoms): 2,116 to 9,102 s each on 4 vCPUs (AMD EPYC, Intel Xeon).", "r²SCAN relaxation, 128 runs (165 atoms): 138 to 1,027 s each on 16 vCPUs (AMD EPYC, Intel Xeon).", "HSE06 single point, 4 runs (165 atoms): 750 to 912 s each on 16 vCPUs (Intel Xeon)."]}